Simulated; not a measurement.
{"formula": "PtTiSe4", "space_group": "P2/m", "property": "orbital make-up of the electronic states", "method": {"name": "r²SCAN+rVV10, with Löwdin's projections of the states", "program": "our DFT code", "known_error": "In our tests on 61 crystals, our DFT code and VASP agreed within 0.05 eV on a centre and 1 point on a share nine times in ten, but another choice of orbitals often changes a share by 10 to 60% of itself, and typically moves a centre by 0.1 eV, or by 0.3 for an early metal's d and 0.7 for a metal's p."}, "notes": ["Our DFT code projects the states on free atoms' orbitals, made orthogonal by Löwdin's method, and our own script averages over energy, so counts and shares are approximate.", "A shell's centre is the mean energy of the middle 80% of its filled states, over all its element's atoms, and its marks are the means around their 10% and 90% points. Its count includes its share of the bonds, so a formally empty shell has one too.", "Energies are from the valence-band top, and states are counted down to −12 eV, or −17 for Ti 3d and Se 4p. A shell may have gaps between its marks, so its centre is a mean and needn't be a level. Weight in a distant band can pull a mark far out, and the centre too.", "The shares of the highest filled and the lowest empty state are means over any states that are degenerate with them. Those within 0.3 eV can differ, since a flatter band nearby can outweigh that state.", "The rest of the states lies in shells that aren't named, such as most elements' outer s, or in no orbital, as between the atoms. Most metals' empty p shells aren't projected on, so their neighbours' counts and shares take in part of that weight.", "These states are calculated without spin–orbit coupling, which would split Pt 5d and Se 4p, and could mix or swap the make-up of the band edges."], "caution": "The crystal's structure or ground state is in some doubt; see the notes after the results.", "values": {"filled_shells": {"Pt 5d": {"electrons_per_atom": 8.4, "centre_eV": -4.37, "lower_mark_eV": -5.9, "upper_mark_eV": -1.9}, "Ti 3d": {"electrons_per_atom": 2.6, "centre_eV": -3.07, "lower_mark_eV": null, "upper_mark_eV": -1.4}, "Se 4p": {"electrons_per_atom": 4.4, "centre_eV": -3.27, "lower_mark_eV": -5.8, "upper_mark_eV": -1.0}}, "shares_within_0.3_eV_of_the_valence_band_top_percent": {"Se 4p": 89, "Ti 3d": 6, "Pt 5d": 3, "the rest": 2}, "shares_within_0.3_eV_of_the_conduction_band_bottom_percent": {"Ti 3d": 64, "Se 4p": 18, "Pt 5d": 13, "the rest": 5}, "shares_of_the_highest_filled_state_percent": {"Se 4p": 99, "the rest": 1}, "shares_of_the_lowest_empty_state_percent": {"Ti 3d": 41, "Se 4p": 28, "Pt 5d": 23, "the rest": 8}}, "structure": {"cell": {"a": 6.111, "b": 3.64, "c": 5.97, "beta": 91.2}, "sites": [["Pt", "1a", 0, 0, 0], ["Ti", "1e", 0.5, 0.5, 0], ["Se", "2m", 0.3298, 0, 0.7473], ["Se", "2n", 0.1617, 0.5, 0.2431]], "relaxed_in": "r²SCAN+rVV10", "starting_structure": "a calculated one from the Alexandria database"}, "ground_state": {"method": "r²SCAN+rVV10", "program": "our DFT code", "energy_above_hull_meV_per_atom": 77, "magnetic_order": "none"}, "notes_on_the_results": {"notes": ["Part of Ti 3d lies far down, among the s bands, which pull its lower mark down to −7.6 eV, so that isn't given as a value.", "The remaining notes are on the crystal's structure and ground state.", "In r²SCAN+rVV10, a gap as narrow as this crystal's is often half the real one, or less.", "Spin–orbit coupling takes the ground state's density of states at the Fermi level from 0.00 to 0.04 per eV per atom."]}, "run_times": {"this_property": ["Our DFT code, r²SCAN+rVV10 single point with density of states (6 atoms, 200 k-points, 1,350-point k-mesh for the density of states): 14 s on 16 vCPUs (AMD EPYC)."]}}